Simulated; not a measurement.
{"formula": "AgNbO(SeO3)2", "space_group": "Cmcm", "property": "Seebeck coefficient against doping and temperature", "of": {"carriers": "electrons"}, "method": {"name": "Boltzmann equation at a constant relaxation time, on r²SCAN's bands with spin–orbit coupling and without rVV10", "program": "The DFT code and BoltzTraP2 26.3.1", "known_error": "In our only tests with gaps over 1 eV in r²SCAN, on three oxides and TiCoSb, whose gaps reach 2.2 eV, it fell short of all 14 measured coefficients, typically by a third."}, "notes": ["BoltzTraP2 interpolated the bands from 239 k-points that symmetry leaves distinct, and misses further points near the edges by about 1 meV.", "Each mass is that of one parabolic band with as many electrons and the same conductivity or Seebeck coefficient.", "While one sign of carrier conducts, the coefficient depends on how the relaxation time changes with energy, and not on its length. The second set of values has scattering in proportion to the density of states, which in doped crystals missed measurements by more, nearly always falling short, and sometimes had the wrong sign.", "Doping only moves the Fermi level in the static crystal's bands, which is crude at 10²¹ per cm³. Phonon drag and polarons are left out, and whether the crystal can be so doped or so heated isn't calculated.", "The remaining notes are on the crystal's structure and ground state.", "r²SCAN+rVV10 puts Cu's and Ag's filled d levels too high, so such a compound's gap is typically 0.8 to 1.5 eV too narrow, and can close."], "caution": "Some of these results are doubtful; see the notes after them.", "values": {"net_doping_per_cm3": [1e+18, 1e+19, 1e+20, 1e+21], "seebeck_coefficient_microvolt_per_K": {"300 K": [-663, -464, -268, -90], "600 K": [-739, -540, -343, -156], "900 K": [-784, -586, -389, -196]}, "seebeck_coefficient_with_scattering_by_density_of_states_microvolt_per_K": {"300 K": [-620, -423, -232, -67], "600 K": [-708, -510, -313, -132], "900 K": [-761, -562, -365, -178]}, "seebeck_coefficient_by_axis_microvolt_per_K": {"a": {"300 K": [-616, -418, -221, -46], "600 K": [-694, -496, -300, -123], "900 K": [-757, -559, -363, -183]}, "b": {"300 K": [-626, -428, -231, -38], "600 K": [-688, -490, -292, -102], "900 K": [-741, -545, -348, -165]}, "c": {"300 K": [-669, -471, -274, -94], "600 K": [-744, -546, -348, -159], "900 K": [-788, -589, -391, -198]}}, "conductivity_over_relaxation_time_1e18_per_ohm_m_s": {"300 K": [0.017, 0.17, 1.7, 14], "600 K": [0.014, 0.14, 1.4, 12], "900 K": [0.012, 0.12, 1.2, 12]}, "conductivity_over_relaxation_time_by_axis_1e18_per_ohm_m_s": {"a": {"300 K": [0.0032, 0.032, 0.29, 1.5], "600 K": [0.0018, 0.018, 0.17, 1.2], "900 K": [0.0013, 0.013, 0.13, 1.1]}, "b": {"300 K": [0.0039, 0.039, 0.37, 2.0], "600 K": [0.0022, 0.022, 0.21, 1.5], "900 K": [0.0016, 0.016, 0.15, 1.2]}, "c": {"300 K": [0.044, 0.44, 4.3, 38], "600 K": [0.038, 0.38, 3.7, 34], "900 K": [0.034, 0.34, 3.4, 32]}}, "undoped_seebeck_coefficient_microvolt_per_K": {"900 K": -836}, "undoped_seebeck_coefficient_with_scattering_by_density_of_states_microvolt_per_K": {"900 K": -958}, "undoped_seebeck_coefficient_by_axis_microvolt_per_K": {"a": {"900 K": -572}, "b": {"900 K": 274}, "c": {"900 K": -976}}, "undoped_conductivity_over_relaxation_time_1e18_per_ohm_m_s": {"900 K": 0.00035}, "undoped_conductivity_over_relaxation_time_by_axis_1e18_per_ohm_m_s": {"a": {"900 K": 4.3e-05}, "b": {"900 K": 0.0001}, "c": {"900 K": 0.00089}}, "undoped_carriers_of_each_sign_per_cm3": {"900 K": 2.5e+16}, "fermi_level_above_the_conduction_band_bottom_eV": {"300 K": [-0.14, -0.08, -0.02, 0.08], "600 K": [-0.33, -0.21, -0.09, 0.05], "900 K": [-0.54, -0.36, -0.18, 0.02]}, "conductivity_mass_in_electron_masses": {"300 K": [1.7, 1.7, 1.7, 2.1], "600 K": [2.0, 2.0, 2.1, 2.3], "900 K": [2.3, 2.3, 2.3, 2.4]}, "seebeck_mass_in_electron_masses": {"300 K": [3.7, 3.7, 3.7, 3.2], "600 K": [3.3, 3.3, 3.3, 3.2], "900 K": [3.2, 3.2, 3.2, 3.1]}, "highest_power_factor_over_relaxation_time_1e10_W_per_m_K2_s": {"300 K": 15, "600 K": 30, "900 K": 45}, "doping_at_that_power_factor_per_cm3": {"300 K": 3e+20, "600 K": 9e+20, "900 K": 1e+21}, "seebeck_coefficient_at_that_power_factor_microvolt_per_K": {"300 K": -173, "600 K": -164, "900 K": -196}, "gap_of_these_bands_eV": 1.74}, "structure": {"cell": {"a": 10.691, "b": 7.748, "c": 7.288}, "sites": [["Ag", "4a", 0, 0, 0], ["Nb", "4b", 0, 0.5, 0], ["Se", "8g", 0.2127, 0.2351, 0.25], ["O", "4c", 0, 0.5829, 0.25], ["O", "8g", 0.1462, 0.0406, 0.25], ["O", "16h", 0.1318, 0.3287, 0.0665]], "relaxed_in": "r²SCAN+rVV10", "starting_structure": "a measured one from the Crystallography Open Database"}, "ground_state": {"method": "r²SCAN+rVV10", "program": "dft", "energy_above_hull_meV_per_atom": 0, "magnetic_order": "none"}, "notes_on_the_results": {"notes": ["The bands have a gap of 1.74 eV, against a gap of 1.78 eV without spin–orbit coupling.", "Within 0.3 eV of their bottom, the conduction bands have minima at the zone-boundary point k = (0.5, 0.5, 0) (2 valleys), at the zone-boundary point k = (1, 0, 0) (one valley, 0.09 eV higher) and at the zone-boundary point k = (1, 0, 0) (one valley, 0.26 eV higher). Here k is in the reciprocal axes of the conventional cell. Valleys with a barrier of under 15 meV between them count as one.", "The undoped values hang on the gap, and the coefficient above all on the assumption that electrons and holes have the same relaxation time. At 900 K they hold only for a perfect crystal, since a real one's defects can outnumber so few carriers. At 900 K the coefficient can be tens of μV/K off, since the sums count no state over 18 kT from the Fermi level. At 300 and 600 K the gap is too wide for the sums to give them.", "The values without an axis are for grains of all orientations side by side. It can conduct under 5% as well along a and along b as it does at best, so the coefficient there is of little use.", "The highest power factor is sought among the dopings of 10¹⁷ to 10²¹ per cm³ that give the coefficient the carriers' own sign, and leave the Fermi level within 0.5 eV of the gap. At 900 K it is still rising at one of those limits."]}, "run_times": {"this_property": ["r²SCAN single point, 2 runs (22 atoms): 11 s (36 k-points) and 24 s (128 k-points) on 4 vCPUs (AMD EPYC).", "r²SCAN single point with band energies (22 atoms, 36 k-points, bands at 53 k-points): 8 s on 16 vCPUs (AMD EPYC).", "r²SCAN single point with band energies (22 atoms, 36 k-points, bands at 17 k-points): 15 s on 4 vCPUs (AMD EPYC).", "r²SCAN+SOC single point with band energies, 3 runs (22 atoms, 36 k-points): from 26 s (bands at 32 k-points) to 69 s (bands at 123 k-points) on 16 vCPUs (AMD EPYC), summing to 2.7 min.", "BoltzTraP2, band interpolation and Boltzmann transport (22 atoms, 12 bands, 239 irreducible k-points): 5 s on 4 vCPUs (AMD EPYC).", "BoltzTraP2, band interpolation and search for valleys (22 atoms, 12 bands, 239 irreducible k-points): 2 s on 4 vCPUs (AMD EPYC).", "Together these used 49 vCPU-minutes."]}}